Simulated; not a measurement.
{"formula": "Ti6CuGa5", "space_group": "Cmmm", "property": "relaxed structure and formation energy", "method": {"name": "r²SCAN", "program": "dft", "known_error": "On alloys and other crystals with few anions or none in our tests, it missed measured formation enthalpies by 0.05 eV per atom and volumes by 1.5% on average. Its competing phases and elements may have used any of our builds. Put on one zero, their energies agreed within 0.13 meV per atom in nine of ten, but about one magnetic run in fifty ended in another state."}, "notes": ["A learned potential took the relaxation's first steps, and DFT finished it. No distortion of lower symmetry was looked for, except any that an order of spins or orbitals brings, so the crystal may be unstable against one.", "The hull is built from a list of measured and predicted phases of these elements, in the same method. Most of those were relaxed by a learned potential and then loosely by DFT, which in a few left the potential's cell as it was.", "In our tests the cohesive energies of 22 transition metals missed by 0.4 eV per atom on average, and a compound carries its elements' errors in proportion.", "The states at the Fermi level are averaged over about 0.1 eV.", "A label such as Ti1 counts that element's sites, in the structure's order.", "The formation energy is relative to ω-Ti (lower in r²SCAN than its usual form), fcc Cu and α-Ga.", "Our list of phases has no other structure of this formula, so none was compared."], "caution": "Some of these results are doubtful; see the notes after them.", "values": {"formation_energy_eV_per_atom": -0.465, "energy_above_hull_meV_per_atom": 19, "cohesive_energy_eV_per_atom": 4.31, "band_gap_eV": 0.0, "states_at_fermi_level_per_eV_per_atom": 0.62, "unenhanced_sommerfeld_coefficient_mJ_per_K2_per_mol_of_atoms": 1.45, "density_g_per_cm3": 6.34, "volume_Å3_per_atom": 15.26, "magnetic_order": "ferrimagnetic", "kind_of_order_is_decided_in_this_method": true, "net_moment_μB_per_formula_unit": 1.3, "dimensions_of_bonding": 3, "is_polar": false, "nearest_neighbours_Å": {"Ti–Ga": 2.71, "Cu–Ga": 2.72}, "neighbours": {"Ti1": "6 Ga (2 at 2.71 and 4 at 2.78 Å), 2 Cu at 2.79 Å and 4 Ti at 2.80 Å [cuboctahedron]", "Ti2": "7 Ga at 2.76 to 2.82 Å, 1 Cu at 2.76 Å and 4 Ti (2 at 2.78 and 2 at 2.80 Å) [cuboctahedron]", "Cu": "4 Ga at 2.72 Å and 8 Ti (4 at 2.76 and 4 at 2.79 Å) [cuboctahedron]", "Ga1": "8 Ti (4 at 2.78 and 4 at 2.81 Å) and 4 Ga at 2.80 Å [cuboctahedron]", "Ga2": "8 Ti (2 at 2.71, 4 at 2.76 and 2 at 2.82 Å), 2 Cu at 2.72 Å and 2 Ga at 2.94 Å [cuboctahedron]", "Ga3": "8 Ti (2 at 2.78, 2 at 2.79 and 4 at 2.81 Å) and 4 Ga (2 at 2.78 and 2 at 2.80 Å) [cuboctahedron]"}, "shortest_distances_of_other_pairs_Å": {"Cu–Cu": 3.95}, "lowest_mixture_of_other_formulas": [{"formula": "TiGa", "space_group": "P4/mmm", "share_of_atoms": 0.417, "formation_energy_eV_per_atom": -0.527, "structure_is_from": "the Materials Project"}, {"formula": "Ti5Ga3", "space_group": "I4/mcm", "share_of_atoms": 0.333, "formation_energy_eV_per_atom": -0.507, "structure_is_from": "the Materials Project"}, {"formula": "TiCuGa", "space_group": "P6_3/mmc", "share_of_atoms": 0.25, "formation_energy_eV_per_atom": -0.379, "structure_is_by_analogy": true}], "energy_above_that_mixture_meV_per_atom": 19}, "structure": {"cell": {"a": 3.952, "b": 11.834, "c": 7.828}, "sites": [["Ti", "4k", 0, 0, 0.2509], ["Ti", "8n", 0, 0.3325, 0.2449], ["Cu", "2b", 0.5, 0, 0], ["Ga", "2c", 0.5, 0, 0.5], ["Ga", "4i", 0, 0.1582, 0], ["Ga", "4j", 0, 0.1673, 0.5]], "relaxed_in": "r²SCAN", "before_relaxation": {"source": "a calculated one from the Alexandria database", "space_group": "Cmmm", "cell": {"a": 3.98, "b": 11.909, "c": 7.858}, "sites": [["Ti", "4k", 0, 0, 0.2517], ["Ti", "8n", 0, 0.3331, 0.2469], ["Cu", "2b", 0.5, 0, 0], ["Ga", "2c", 0.5, 0, 0.5], ["Ga", "4i", 0, 0.16, 0], ["Ga", "4j", 0, 0.1673, 0.5]]}}, "notes_on_the_results": {"notes": ["The relaxed crystal is itself among the listed phases, one from Alexandria.", "DFT often gives a metal weak moments that the real one lacks, so this one's may not be real."]}, "run_times": {"relaxation_and_ground_state": ["The learned potential PET-MAD, first guess at the structure, which DFT may not use (12 atoms): 15 s on 4 vCPUs (AMD EPYC).", "r²SCAN single point, 3 runs (12 atoms): from 11 s (162 k-points, light settings) to 28 s (162 k-points, spin-polarised, light settings) on 4 vCPUs (AMD EPYC), summing to 57 s.", "r²SCAN single point, 2 runs (12 atoms, 540 k-points): 12 s and 28 s (spin-polarised) on 16 vCPUs (AMD EPYC).", "r²SCAN relaxation, 5 runs (12 atoms): from 9 s (240 k-points, 2 steps) to 43 s (540 k-points, spin-polarised, 5 steps) on 16 vCPUs (AMD EPYC), summing to 2.5 min.", "r²SCAN single point with band energies (12 atoms, 540 k-points, bands at 204 k-points, spin-polarised): 37 s on 16 vCPUs (AMD EPYC).", "Together these used 65 vCPU-minutes."]}}